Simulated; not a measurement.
{"formula": "Li2YbTaF8", "space_group": "I-4", "property": "magnetic ground state among collinear orders", "method": {"name": "r²SCAN", "program": "dft", "known_error": "On oxides and halides that come out as metals without a U in our tests, it told rightly whether a magnet has a net moment or is an antiferromagnet in 25 of 44, and gave moments to 32 of 38 that have no magnetic order. Its competing phases and elements may have used any of our builds. Put on one zero, their energies agreed within 0.13 meV per atom in nine of ten, but about one magnetic run in fifty ended in another state."}, "notes": ["The moments are spins alone, and a site's is that within a sphere whose radius is about 0.4 of its atom's shortest bond. That holds only a third to three quarters of a 4d or 5d ion's spin.", "The values with spin–orbit coupling rest on a further run, with no atom moved and the spins started along c. All the others leave it out.", "The polarisation is averaged over about 0.1 eV.", "r²SCAN binds trivalent Yb too weakly, by about 0.6 eV for each Yb atom beyond its usual error, and divalent YbCl₂ by 0.4, in our tests against measurement.", "The magnetic orders were compared without spin–orbit coupling, which is strong on Ta, and can change which is lowest.", "r²SCAN can give a metal moments that are too large, or that the real one lacks, and can choose the wrong order."], "caution": "Some of these results are doubtful; see the notes after them.", "values": {"magnetic_order": "ferromagnetic", "kind_of_order_is_decided_in_this_method": true, "net_moment_μB_per_formula_unit": 1.0, "magnetisation_T": 0.085, "site_moments_μB": {"Yb": -0.2, "Ta": 0.58}, "spin_polarisation_at_fermi_level_percent": 100, "whole_band_gap_of_the_insulating_spin_eV": 1.4, "with_spin_orbit": {"sizes_of_spin_moments_μB": {"Yb": 0.14, "Ta": 0.59}, "net_spin_moment_μB_per_formula_unit": 1.08}, "without_it_on_the_same_k_points": {"sizes_of_spin_moments_μB": {"Yb": 0.2, "Ta": 0.58}, "net_spin_moment_μB_per_formula_unit": 1.0}, "list_of_orders": [{"order": "parallel spins", "energy_meV_per_magnetic_atom": 0}, {"order": "spins opposed in half of the Ta–Ta pairs at 5.11 Å and half at 6.36 Å", "energy_meV_per_magnetic_atom": 5.7}, {"order": "spins opposed in none of the Ta–Ta pairs at 5.11 Å and all at 6.36 Å", "energy_meV_per_magnetic_atom": 7.5}, {"order": "spins opposed in half of the Ta–Ta pairs at 5.11 Å and 3/4 at 6.36 Å", "energy_meV_per_magnetic_atom": 9.2}, {"order": "spins opposed in all of the Ta–Ta pairs at 5.11 Å and half at 6.36 Å", "energy_meV_per_magnetic_atom": 11.6}]}, "structure": {"cell": {"a": 5.106, "c": 10.474}, "sites": [["Li", "2a", 0, 0, 0], ["Li", "2c", 0, 0.5, 0.25], ["Yb", "2b", 0, 0, 0.5], ["Ta", "2d", 0, 0.5, 0.75], ["F", "8g", 0.1449, 0.2879, 0.9074], ["F", "8g", 0.1859, 0.7793, 0.3263]], "relaxed_in": "r²SCAN", "starting_structure": "a calculated one from the Alexandria database"}, "ground_state": {"method": "r²SCAN", "program": "dft", "energy_above_hull_meV_per_atom": 58}, "notes_on_the_results": {"notes": ["By their coarse meshes of k-points, the list's energies can be several meV off.", "This is the lowest state found from eight collinear starts. The list's distances and energies, per Ta, are from rougher runs with fewer k-points, on the structure relaxed from parallel spins. With the full k-points, and relaxed only where that promised a gain, the best other state lies 5.7 meV per Ta higher. The list leaves out the state without moments, which lies at +475.", "The Ta ions lie on a symmetry axis and, by a rough count from the net moment, may have their d level partly filled. Uniform strains that split it led to no clearly lower state, but no run started from a Jahn–Teller distortion that alternates from ion to ion. So r²SCAN could have missed a gap that needs such a distortion, or an order of the orbitals or charges.", "The ground state's Fermi level lies about 0.2 eV below a gap of about 0.7 eV, with 1 hole between them for every 12 atoms. It is a half-metal, with its gap in the minority spin. r²SCAN puts ytterbium's filled 4f states too high, which often closes a gap, and then makes its magnetic order and spin polarisation unreliable. In that functional the crystal's electrons nearly fill whole bands, so the real one may well be a semiconductor.", "Spin–orbit coupling takes the ground state's density of states at the Fermi level from 0.55 to 0.71 per eV per atom. So large a change may come from a sharp peak, and is then unreliable."]}}